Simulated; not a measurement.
{"formula": "Zr6C2NSe3", "space_group": "C2/m", "property": "Bader charges", "method": {"name": "r²SCAN, with Bader's analysis of the density", "program": "our DFT code", "known_error": "In our tests on over 100 crystals, our DFT code's and VASP's mean charges of an element differed by 0.01 e in the median, and by about 0.3 e at most, in perchlorates, where our DFT code's match a calculation with all the electrons."}, "notes": ["A Bader charge is not an oxidation state: in a salt it's usually smaller, and in an alloy it also counts how the atoms share the space.", "Our own script averages the atoms' charges, and gives any maximum of the density on a bond between two like atoms of a non-metal or metalloid to those atoms.", "Electrons between the atoms, as in an electride, count as an atom's unless the density has a maximum there."], "values": {"mean_charges_e": {"Zr": 1.73, "C": -2.25, "N": -1.97, "Se": -1.3}, "mean_basin_volumes_Å3": {"Zr": 13.3, "C": 15.2, "N": 13.6, "Se": 24.6}}, "structure": {"cell": {"a": 6.051, "b": 10.475, "c": 6.566, "beta": 107.87}, "sites": [["Zr", "4i", 0.2722, 0, 0.8146], ["Zr", "8j", 0.2287, 0.167, 0.1848], ["C", "4g", 0, 0.3335, 0], ["N", "2a", 0, 0, 0], ["Se", "2d", 0, 0.5, 0.5], ["Se", "4h", 0, 0.1677, 0.5]], "relaxed_in": "r²SCAN", "starting_structure": "a calculated one from the Alexandria database"}, "ground_state": {"method": "r²SCAN", "program": "our DFT code", "energy_above_hull_meV_per_atom": 92, "magnetic_order": "none"}, "run_times": {"this_property": ["Our DFT code, r²SCAN single point with Bader charges (12 atoms, 448 k-points): 18 s on 16 vCPUs (Intel Xeon)."]}}